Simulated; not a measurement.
{"formula": "ZrMnSi", "space_group": "Pnma", "property": "relaxed structure and formation energy", "method": {"name": "r²SCAN", "program": "dft", "known_error": "On magnetic metals in our tests, it missed measured formation enthalpies by 0.08 eV per atom and volumes by 2% on average."}, "notes": ["A learned potential took the relaxation's first steps, and DFT finished it. No distortion of lower symmetry was looked for, except any that an order of spins or orbitals brings, so the crystal may be unstable against one.", "The hull is built from a list of measured and predicted phases of these elements, in the same method. Most of those were relaxed by a learned potential and then loosely by DFT, which in a few left the potential's cell as it was.", "In our tests the cohesive energies of 22 transition metals missed by 0.4 eV per atom on average, and a compound carries its elements' errors in proportion.", "The states at the Fermi level are averaged over about 0.1 eV.", "The formation energy is relative to ω-Zr (lower in r²SCAN than its usual form), antiferromagnetic δ-Mn (lower in r²SCAN than its usual form) and diamond Si.", "r²SCAN can give a metal moments that are too large, or that the real one lacks, and can choose the wrong order.", "r²SCAN's large moments on Mn made several metals' volumes over 5% too large in our tests."], "structure": {"cell": {"a": 6.555, "b": 3.859, "c": 7.702}, "sites": [["Zr", "4c", 0.0228, 0.25, 0.1773], ["Mn", "4c", 0.1458, 0.25, 0.5613], ["Si", "4c", 0.2712, 0.25, 0.8741]], "relaxed_in": "r²SCAN", "before_relaxation": {"source": "a calculated one from the Materials Project", "space_group": "Pnma", "cell": {"a": 6.674, "b": 3.805, "c": 7.718}, "sites": [["Zr", "4c", 0.0316, 0.25, 0.1764], ["Mn", "4c", 0.1342, 0.25, 0.5584], ["Si", "4c", 0.2615, 0.25, 0.8727]]}}, "values": {"formation_energy_eV_per_atom": -0.768, "energy_above_hull_meV_per_atom": 0, "cohesive_energy_eV_per_atom": 5.3, "band_gap_eV": 0.0, "states_at_fermi_level_per_eV_per_atom": 0.24, "unenhanced_sommerfeld_coefficient_mJ_per_K2_per_mol_of_atoms": 0.58, "density_g_per_cm3": 5.94, "volume_Å3_per_atom": 16.23, "magnetic_order": "antiferromagnetic", "kind_of_order_is_decided_in_this_method": true, "net_moment_μB_per_formula_unit": 0.0, "dimensions_of_bonding": 3, "is_polar": false, "nearest_neighbours_Å": {"Mn–Si": 2.47, "Zr–Si": 2.76}, "neighbours": {"Zr": "5 Si (2 at 2.76, 2 at 2.80 and 1 at 2.85 Å), 6 Mn at 3.00 to 3.08 Å and 4 Zr (2 at 3.36 and 2 at 3.46 Å)", "Mn": "4 Si (2 at 2.47, 1 at 2.51 and 1 at 2.55 Å), 2 Mn at 2.88 Å and 6 Zr at 3.00 to 3.08 Å [distorted cuboctahedron]", "Si": "4 Mn (2 at 2.47, 1 at 2.51 and 1 at 2.55 Å) and 5 Zr (2 at 2.76, 2 at 2.80 and 1 at 2.85 Å)"}, "shortest_distances_of_other_pairs_Å": {"Si–Si": 3.79}, "lowest_mixture_of_other_formulas": [{"formula": "Zr3Mn2Si3", "space_group": "Cmcm", "share_of_atoms": 0.889, "formation_energy_eV_per_atom": -0.777, "structure_is_by_analogy": true}, {"formula": "Mn", "share_of_atoms": 0.111}], "energy_above_that_mixture_meV_per_atom": -78}, "notes_on_the_results": {"notes": ["Only estimates put some other structures of this formula higher, so one may still be lower. They rest partly on a stored DFT result in the DFT code's r²SCAN+rVV10, shifted by a fit to the scale of the DFT code's r²SCAN, and partly on a structure that a learned potential relaxed, and DFT didn't. The nearest are in space groups P-62m and P4/nmm, and are estimated to lie about 15 and 45 meV per atom higher.", "The relaxed crystal is itself among the listed phases, one from the Materials Project, and the Materials Project or the COD lists a sample in its space group.", "It has no gap, as the valence and conduction bands overlap, by at least 0.23 eV."]}, "run_times": {"relaxation_and_ground_state": ["r²SCAN single point (12 atoms, 60 k-points, spin-polarised): 16 s on 4 vCPUs (AMD EPYC).", "r²SCAN single point, 17 runs (spin-polarised): from 10 s (12 atoms, 240 k-points, light settings) to 47 s (12 atoms, 250 k-points, light settings) on 16 vCPUs, summing to 6.1 min.", "r²SCAN relaxation, 2 runs (12 atoms, spin-polarised, 7 steps): 63 s (216 k-points) and 1.8 min (200 k-points) on 16 vCPUs (AMD EPYC).", "r²SCAN single point with band energies, 4 runs (12 atoms, 480 k-points, spin-polarised): from 39 s (bands at 56 k-points) to 1.9 min (bands at 632 k-points) on 16 vCPUs (AMD EPYC), summing to 5.0 min.", "Together these used 3.7 vCPU-hours."]}}